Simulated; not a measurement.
{"formula": "Fe2RhIr3", "space_group": "Cmcm", "property": "relaxed structure and formation energy", "method": {"name": "r²SCAN", "program": "dft", "known_error": "On magnetic metals in our tests, it missed measured formation enthalpies by 0.08 eV per atom and volumes by 2% on average. Its competing phases and elements may have used any of our builds. Put on one zero, their energies agreed within 0.13 meV per atom in nine of ten, but about one magnetic run in fifty ended in another state."}, "notes": ["A learned potential took the relaxation's first steps, and DFT finished it. No distortion of lower symmetry was looked for, except any that an order of spins or orbitals brings, so the crystal may be unstable against one.", "The values with spin–orbit coupling rest on a further run, with no atom moved and the spins started along c. All the others leave it out.", "The hull is built from a list of measured and predicted phases of these elements, in the same method. Most of those were relaxed by a learned potential and then loosely by DFT, which in a few left the potential's cell as it was.", "In our tests the cohesive energies of 22 transition metals missed by 0.4 eV per atom on average, and a compound carries its elements' errors in proportion.", "The states at the Fermi level are averaged over about 0.1 eV.", "A label such as Ir1 counts that element's sites, in the structure's order.", "The formation energy is relative to ferromagnetic bcc Fe, fcc Rh and fcc Ir.", "Our list of phases has no other structure of this formula, so none was compared.", "r²SCAN puts the magnetic metals Cr, Fe and Co too low in energy beside many of their compounds, so one that has been made can seem unstable, most of all where that element is among its competing phases. In our tests, the formation energies of CoSb, Co₂P, Zr₂Co, HfCo₂, FeGe, FeSi and Cr₃Si lay about 0.1 to 0.2 eV per atom above measured ones, but those of Pt's alloys with Cr or Fe (CrPt₃, FePt, FePt₃ and Fe₃Pt) lay about as far below.", "r²SCAN can give a metal moments that are too large, or that the real one lacks, and can choose the wrong order."], "values": {"formation_energy_eV_per_atom": -0.117, "energy_above_hull_meV_per_atom": 38, "cohesive_energy_eV_per_atom": 6.14, "band_gap_eV": 0.0, "states_at_fermi_level_per_eV_per_atom": 0.59, "unenhanced_sommerfeld_coefficient_mJ_per_K2_per_mol_of_atoms": 1.4, "density_g_per_cm3": 16.13, "volume_Å3_per_atom": 13.58, "magnetic_order": "antiferromagnetic", "kind_of_order_is_decided_in_this_method": true, "net_moment_μB_per_formula_unit": 0.0, "formation_energy_with_spin_orbit_eV_per_atom": -0.124, "band_gap_with_spin_orbit_eV": 0.0, "states_at_fermi_level_with_spin_orbit_per_eV_per_atom": 0.6, "dimensions_of_bonding": 3, "is_polar": false, "nearest_neighbours_Å": {"Fe–Ir": 2.65, "Rh–Ir": 2.66}, "neighbours": {"Fe": "6 Ir (2 at 2.65 and 4 at 2.66 Å), 3 Fe (2 at 2.69 and 1 at 2.70 Å) and 3 Rh (2 at 2.69 and 1 at 2.70 Å) [anticuboctahedron]", "Rh": "6 Ir (2 at 2.66 and 4 at 2.67 Å) and 6 Fe (4 at 2.69 and 2 at 2.70 Å) [anticuboctahedron]", "Ir1": "2 Rh at 2.66 Å, 4 Fe at 2.66 Å and 6 Ir (2 at 2.68 and 4 at 2.71 Å) [cuboctahedron]", "Ir2": "4 Fe (2 at 2.65 and 2 at 2.66 Å), 2 Rh at 2.67 Å and 6 Ir at 2.67 to 2.74 Å [cuboctahedron]"}, "lowest_mixture_of_other_formulas": [{"formula": "FeIr7", "space_group": "Fm-3m", "share_of_atoms": 0.444, "formation_energy_eV_per_atom": -0.071, "structure_is_from": "Alexandria"}, {"formula": "FeRh", "space_group": "Pm-3m", "share_of_atoms": 0.333, "formation_energy_eV_per_atom": -0.235, "structure_is_from": "the Materials Project"}, {"formula": "FeIr", "space_group": "Pm-3m", "share_of_atoms": 0.222, "formation_energy_eV_per_atom": -0.2, "structure_is_by_analogy": true}], "energy_above_that_mixture_meV_per_atom": 38}, "structure": {"cell": {"a": 8.104, "b": 4.662, "c": 8.624}, "sites": [["Fe", "8g", 0.1667, 0.1668, 0.25], ["Rh", "4c", 0, 0.6668, 0.25], ["Ir", "4a", 0, 0, 0], ["Ir", "8e", 0.3307, 0, 0]], "relaxed_in": "r²SCAN", "before_relaxation": {"source": "a calculated one from the Alexandria database", "space_group": "Cmcm", "cell": {"a": 8.133, "b": 4.679, "c": 8.709}, "sites": [["Fe", "8g", 0.1685, 0.1673, 0.25], ["Rh", "4c", 0, 0.6661, 0.25], ["Ir", "4a", 0, 0, 0], ["Ir", "8e", 0.3306, 0, 0]]}}, "run_times": {"relaxation_and_ground_state": ["The learned potential PET-OMat, first guess at the structure, which DFT may not use (12 atoms): 9 s on 4 vCPUs (AMD EPYC).", "r²SCAN single point, 7 runs (12 atoms): from 12 s (240 k-points, light settings) to 46 s (240 k-points, spin-polarised, light settings) on 4 vCPUs (Intel Xeon), summing to 3.8 min.", "r²SCAN single point, 13 runs (spin-polarised): from 21 s (24 atoms, 128 k-points, light settings) to 43 s (12 atoms, 540 k-points) on 16 vCPUs, summing to 6.4 min.", "r²SCAN relaxation, 4 runs (spin-polarised): from 27 s (12 atoms, 256 k-points, 7 steps) to 3.5 min (24 atoms, 135 k-points, 6 steps) on 16 vCPUs (Intel Xeon), summing to 5.9 min.", "r²SCAN single point with band energies (12 atoms, 540 k-points, bands at 233 k-points, spin-polarised): 88 s on 16 vCPUs (Intel Xeon).", "r²SCAN single point with density of states (12 atoms, 144 k-points, 1,152-point k-mesh for the density of states, spin-polarised): 84 s on 16 vCPUs (Intel Xeon).", "r²SCAN+SOC single point with density of states (12 atoms, 144 k-points, 1,152-point k-mesh for the density of states): 3.7 min on 16 vCPUs (Intel Xeon).", "Together these used 5.3 vCPU-hours."]}}